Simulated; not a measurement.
{"formula": "Fe2Co3Si", "space_group": "Cmmm", "property": "magnetic ground state among collinear orders", "method": {"name": "r²SCAN", "program": "dft", "known_error": "On metals of V to Ni other than oxides and halides in our tests, it told rightly whether a magnet has a net moment or is an antiferromagnet in 82 of 96, made strong magnets' net moments 14% too large on average, and gave moments to 13 of 22 that have no magnetic order. Its competing phases and elements may have used one too. Put on one zero, their energies agreed within 0.13 meV per atom in nine of ten, but about one magnetic run in fifty ended in another state."}, "notes": ["The moments are spins alone, and a site's is that within a sphere whose radius is about 0.4 of its atom's shortest bond.", "A label such as Co1 counts that element's sites, in the structure's order.", "Moments that are too large can reverse the polarisation's sign, as they do in iron.", "r²SCAN puts the magnetic metals Cr, Fe and Co too low in energy beside many of their compounds, so one that has been made can seem unstable, most of all where that element is among its competing phases.", "In our tests r²SCAN made most magnetic metals' net moments too large, a few by over half. A weak moment can be several times too large, and even a large one may not be real."], "caution": "Some of these results are doubtful; see the notes after them.", "structure": {"cell": {"a": 3.97, "b": 11.923, "c": 2.83}, "sites": [["Fe", "4i", 0, 0.3337, 0], ["Co", "2c", 0.5, 0, 0.5], ["Co", "4j", 0, 0.1653, 0.5], ["Si", "2a", 0, 0, 0]], "relaxed_in": "r²SCAN", "starting_structure": "a calculated one from the Alexandria database"}, "values": {"magnetic_order": "ferromagnetic", "kind_of_order_is_decided_in_this_method": true, "net_moment_μB_per_formula_unit": 10.71, "magnetisation_T": 1.86, "site_moments_μB": {"Fe": 3.11, "Co1": 1.5, "Co2": 1.75}, "spin_polarisation_at_fermi_level_percent": -2, "list_of_orders": [{"order": "parallel spins", "energy_meV_per_magnetic_atom": 0}, {"order": "spins opposed in none of the Co1–Fe pairs at 2.44 Å, half of the Co2–Fe pairs at 2.44 Å, none at 2.46 Å and all of the Co2–Co2 pairs at 3.94 Å", "energy_meV_per_magnetic_atom": 184}, {"order": "spins opposed in none of the Co1–Fe pairs at 2.44 Å, half of the Co2–Fe pairs at 2.44 Å, none at 2.46 Å and none of the Co2–Co2 pairs at 3.94 Å", "energy_meV_per_magnetic_atom": 185}]}, "ground_state": {"method": "r²SCAN", "program": "dft", "energy_above_hull_meV_per_atom": 43}, "notes_on_the_results": {"notes": ["By their coarse meshes of k-points, the list's energies can be several meV off.", "The polarisation is averaged over about 0.1 eV, and is negative since it favours the minority spin.", "This is the lowest state found from 27 collinear starts. The list's distances and energies, per Fe or Co atom, are from rougher runs with fewer k-points, on the structure relaxed from parallel spins. With the two compared states relaxed and with the full k-points, the best other state lies 165 meV per Fe or Co atom higher. The list leaves out further states, from +191 up."]}}